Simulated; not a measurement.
{"material": "amorphous Ga₆₅In₃₅ oxide", "family": "amorphous oxide semiconductors", "design": {"base": "Ga", "second": "In", "second_percent": 35, "third": null, "third_percent": 0, "fourth": null, "fourth_percent": 0}, "nominal_atomic_percent": {"Ga": 26.0, "In": 14.0, "O": 60.0}, "method": "One cell of this glass, which learned potentials quenched from the melt and DFT then relaxed. One cell's values scatter about the glass's. Springs kept the hot anions from pairing. So fast a quench leaves more disorder than a real glass has, and the composition may really crystallise or unmix. VASP then calculated the cells in r²SCAN+rVV10 at one k-point, without spin. A cell counts as relaxed if no force is over 0.15 eV/Å. A learned potential proposes how the ions follow a strain or a field, and directions in which it slides are pinned. That can leave one cell's modulus a fifth too high. The moduli are Voigt's averages, an upper bound. Neighbours are counted within 1.32 times the cation's usual distance to its three nearest anions, and their means are over the cations. The mean bond length averages each kind of bond's median. The formation energy is from the elements' crystals and molecules, whose runs had their own cutoff and k-meshes, with no correction. The electrons' responses are plain r²SCAN's. ε∞ is from our DFT code, by perturbation theory on a 3×3×3 mesh, with the cells as VASP had relaxed them. The ions' part of κ is VASP's, with Born charges from a finite field at one k-point. The spectrum is VASP's, of independent electrons on a 3×3×3 mesh, with the empty bands raised by HSE06's shift. Tauc's line is fitted where α is 30,000 to 200,000 per cm, and no gap is given where it ends well below the cells' lowest transitions. The index is at 633 nm, from our DFT code's ε∞, with that spectrum's dispersion.", "check_against_measurements": {"summary": "Against measurements on dense films and bulk glasses of oxides and oxynitrides, this method's mean error, and its root-mean-square error in a change, were: density 1% low and 5% (45 cases); Young's modulus 18% low and 21% (29 cases); index 1% high and 3% (34 cases); dielectric constant κ 3% low and 37% (76 cases); Tauc gap 13% low and 23% (31 cases, and 1 with no value). Over amorphous materials of all sorts, they were 1% high and 2% for 50 bond lengths, and 1% high and 13% for 53 coordination numbers. No formation energy or thermal conductivity was compared. Those cases had ε∞ from VASP's finite field at one k-point, so the index and κ with our DFT code's ε∞ haven't been compared with measurements.", "properties": {"density": {"bar": "met", "least_change_taken_as_resolved": "12%"}, "Young's modulus": {"bar": "missed, with an error in a change of 21% (23% among films), against a bar of 11% and 64% for predicting no change", "least_change_taken_as_resolved": "26%"}, "refractive index": {"bar": "missed, with an error in a change of 4.1% among films, against a bar of 3.5% and 19% for predicting no change", "least_change_taken_as_resolved": "7%"}, "dielectric constant κ": {"bar": "missed, with an error in a change of 37% (45% among films), against a bar of 15% and 90% for predicting no change", "least_change_taken_as_resolved": "57%"}, "mean bond length": {"bar": "missed, with an error in a change of 2.7% among films, against a bar of 2% and 22% for predicting no change", "least_change_taken_as_resolved": "4%"}, "mean coordination number": {"bar": "missed, with an error in a change of 13% (15% among films), against a bar of 10% and 69% for predicting no change", "least_change_taken_as_resolved": "17%"}}}, "atoms_in_the_cell": {"Ga": 26, "In": 14, "O": 60}, "density_g_per_cm3": 5.707, "youngs_modulus_gpa": 107.671, "mean_coordination": 4.85, "mean_bond_length_angstrom": 1.975, "formation_energy_ev_per_atom": -1.918, "static_dielectric_constant": 14.302, "refractive_index": 1.997, "bulk_modulus_gpa": 102.121, "shear_modulus_gpa": 40.653, "electronic_dielectric_constant": 3.829, "hse06_gap_between_levels_at_gamma_ev": 2.816, "failures": [], "structure_from_the_learned_potential": {"cubic_cell_side_angstrom": 10.877, "positions_angstrom": {"Ga": [[6.522, 7.479, 10.602], [2.575, 4.203, 9.718], [9.746, 10.611, 1.941], [8.29, 5.069, 6.865], [3.245, 5.324, 6.437], [8.62, 5.244, 3.606], [9.583, 8.089, 3.689], [9.203, 10.354, 5.988], [5.865, 4.321, 5.14], [10.357, 3.674, 8.647], [1.986, 6.014, 1.577], [0.099, 5.695, 5.78], [1.688, 9.259, 2.822], [1.57, 1.525, 9.713], [6.426, 6.845, 2.825], [0.442, 1.377, 4.088], [4.197, 8.369, 1.545], [5.087, 1.538, 4.259], [8.271, 4.785, 0.249], [6.75, 9.743, 2.714], [7.327, 2.56, 9.113], [4.471, 1.726, 9.449], [8.909, 8.103, 8.387], [0.835, 6.608, 8.614], [3.729, 6.79, 9.509], [2.725, 1.06, 6.641]], "In": [[9.954, 7.552, 0.649], [9.918, 0.053, 9.467], [10.736, 3.473, 1.268], [4.649, 4.462, 1.119], [4.082, 0.929, 1.551], [8.313, 2.285, 5.837], [6.608, 10.398, 10.22], [5.821, 0.062, 7.134], [1.011, 9.022, 6.373], [2.452, 3.524, 4.03], [4.176, 8.759, 5.095], [7.253, 2.247, 1.567], [5.991, 7.075, 7.201], [2.88, 9.747, 9.445]], "O": [[3.576, 1.875, 3.278], [9.431, 9.685, 0.354], [4.089, 4.037, 5.361], [0.717, 7.093, 6.832], [8.701, 4.253, 2.027], [6.003, 0.501, 2.97], [8.125, 6.564, 0.027], [0.525, 2.994, 3.191], [5.834, 1.998, 8.204], [8.432, 3.258, 7.798], [1.699, 4.931, 5.464], [0.961, 4.832, 9.039], [3.221, 0.769, 10.551], [6.438, 5.031, 6.752], [5.505, 6.537, 1.258], [5.747, 3.324, 2.398], [6.701, 5.525, 4.013], [5.793, 1.174, 0.315], [10.865, 1.892, 8.669], [8.514, 9.778, 3.185], [5.808, 8.987, 6.328], [5.476, 8.405, 3.331], [3.379, 5.284, 8.256], [2.977, 4.728, 2.424], [2.211, 9.108, 4.631], [2.871, 1.955, 8.277], [10.288, 7.458, 9.431], [6.41, 2.559, 5.006], [8.713, 4.198, 5.167], [7.398, 8.682, 9.306], [10.014, 6.315, 4.354], [10.865, 8.425, 2.375], [9.895, 1.055, 5.232], [9.787, 9.674, 7.694], [4.897, 10.513, 8.921], [10.139, 9.036, 5.182], [1.514, 2.967, 0.014], [4.169, 6.882, 6.045], [8.27, 7.1, 2.718], [5.564, 6.678, 9.219], [9.625, 3.857, 10.348], [3.363, 9.953, 2.153], [1.74, 1.819, 5.333], [0.23, 5.752, 1.198], [6.353, 9.066, 0.989], [1.004, 10.631, 9.96], [2.32, 10.244, 7.328], [8.145, 6.971, 7.173], [4.351, 0.544, 5.708], [6.969, 3.597, 10.627], [8.04, 0.879, 9.526], [9.188, 1.489, 1.602], [4.11, 8.406, 10.595], [0.537, 0.004, 2.835], [7.667, 0.341, 6.324], [2.618, 7.602, 2.22], [3.042, 5.697, 0.001], [10.103, 5.0, 7.27], [2.259, 7.765, 8.908], [4.156, 3.379, 10.28]]}}, "structure_relaxed_by_dft": {"cubic_cell_side_angstrom": 10.842, "positions_angstrom": {"Ga": [[6.466, 7.461, 10.546], [2.565, 4.157, 9.692], [9.724, 10.556, 1.927], [8.269, 5.07, 6.855], [3.24, 5.303, 6.41], [8.604, 5.22, 3.594], [9.565, 8.06, 3.661], [9.169, 10.303, 5.939], [5.858, 4.298, 5.141], [10.315, 3.652, 8.616], [1.966, 5.984, 1.571], [0.103, 5.69, 5.755], [1.695, 9.243, 2.8], [1.56, 1.494, 9.69], [6.413, 6.824, 2.817], [0.446, 1.377, 4.06], [4.201, 8.336, 1.541], [5.071, 1.59, 4.215], [8.22, 4.778, 0.254], [6.728, 9.712, 2.716], [7.288, 2.58, 9.108], [4.464, 1.708, 9.414], [8.886, 8.086, 8.344], [0.827, 6.568, 8.58], [3.722, 6.742, 9.467], [2.73, 1.085, 6.62]], "In": [[9.894, 7.519, 0.639], [9.879, 0.049, 9.432], [10.671, 3.43, 1.261], [4.653, 4.438, 1.13], [4.06, 0.954, 1.537], [8.321, 2.278, 5.841], [6.609, 10.369, 10.193], [5.804, 0.082, 7.097], [1.011, 9.021, 6.384], [2.43, 3.517, 4.013], [4.149, 8.751, 5.073], [7.224, 2.23, 1.596], [5.984, 7.082, 7.164], [2.888, 9.705, 9.422]], "O": [[3.504, 1.84, 3.274], [9.337, 9.65, 0.336], [4.08, 3.987, 5.348], [0.776, 7.073, 6.795], [8.635, 4.212, 2.023], [6.002, 0.515, 2.96], [8.08, 6.554, 10.841], [0.504, 3.005, 3.178], [5.814, 2.022, 8.159], [8.412, 3.274, 7.793], [1.694, 4.904, 5.441], [0.942, 4.799, 9.049], [3.203, 0.743, 10.516], [6.414, 5.028, 6.748], [5.485, 6.498, 1.255], [5.68, 3.251, 2.444], [6.689, 5.5, 4.003], [5.778, 1.176, 0.313], [10.829, 1.865, 8.626], [8.494, 9.74, 3.205], [5.806, 8.981, 6.27], [5.446, 8.373, 3.324], [3.35, 5.247, 8.233], [2.992, 4.731, 2.44], [2.191, 9.1, 4.622], [2.855, 1.985, 8.261], [10.247, 7.425, 9.399], [6.434, 2.545, 4.997], [8.724, 4.192, 5.17], [7.339, 8.659, 9.22], [10.013, 6.295, 4.303], [10.826, 8.427, 2.324], [9.857, 1.034, 5.18], [9.785, 9.647, 7.659], [4.893, 10.49, 8.888], [10.125, 8.979, 5.165], [1.49, 2.927, 0.036], [4.158, 6.871, 6.021], [8.256, 7.069, 2.675], [5.557, 6.606, 9.161], [9.55, 3.808, 10.315], [3.374, 9.93, 2.131], [1.702, 1.841, 5.34], [0.198, 5.718, 1.203], [6.352, 9.035, 0.987], [0.987, 10.557, 9.949], [2.348, 10.224, 7.32], [8.136, 6.981, 7.091], [4.342, 0.581, 5.68], [6.885, 3.61, 10.629], [8.019, 0.906, 9.517], [9.164, 1.482, 1.619], [4.159, 8.36, 10.542], [0.561, 0.018, 2.793], [7.672, 0.352, 6.367], [2.601, 7.584, 2.2], [3.031, 5.665, 0.007], [10.088, 5.032, 7.278], [2.243, 7.742, 8.911], [4.136, 3.337, 10.287]]}}, "run_times": ["r²SCAN response to a field in our DFT code, 4 runs (100 atoms): 26 to 39 s each on one H100."]}